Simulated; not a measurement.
{"reaction": "YCl3(OMe2) → YCl3 + Me2O", "what": "Loss of OMe2 from trichloro(dimethyl ether)yttrium as a neutral molecule, in the gas", "ligands": {"OMe2": "dimethyl ether"}, "about": "Each species is calculated as one uncharged molecule in vacuum, in its lowest form found, whatever its form in a real solid, liquid or vapour. Molecules are chosen to fill series, and some have never been made.", "series": ["Loss of OMe2 from MCl3(OMe2) as a neutral molecule, in the gas", "Loss of L from YCl3L as a neutral molecule, in the gas"], "method": {"program": "The DFT code, in Gaussian basis sets, with all electrons and scalar relativity (X2C).", "structures": "Shapes, conformers and spins were searched with the learned potential OrbMol-v2. The lowest few of each spin were then relaxed in PBE0-D3(BJ), which also gave the harmonic vibrations. That used x2c-TZVPPall on C and H, and the energies' basis on other atoms.", "energies": "Single points on those structures, each with a search for lower electronic states, in x2c-TZVPPall (quadruple zeta from K on) with added diffuse functions, and with no counterpoise correction. Open shells are unrestricted, and so is a singlet where that lowers it. Each species has the spin that is lowest in ωB97M-V, which is the main method. ωB97M(2) is a double hybrid.", "CCSD(T)": "On restricted Hartree–Fock orbitals, in x2c-TZVPPall, plus MP2's change on going to x2c-QZVPPall with added diffuse functions. Hf to Hg instead have cc-pwCVTZ-PP and cc-pwCVQZ-PP, with core potentials. The valence is correlated, with any shells just under it, and the rest is frozen. It isn't extrapolated to a complete basis.", "thermal_terms": "An ideal gas at 1 bar, of rigid rotors with PBE0-D3(BJ)'s unscaled harmonic vibrations. The entropy of modes under about 100 cm⁻¹ is damped by Grimme's formula. Only one conformer counts, so entropies and free energies of floppy molecules are rough. All the methods share these terms, and the spin–orbit shift.", "charges_and_bond_orders": "Intrinsic charges and spin populations come from the DFT code's own form of intrinsic atomic orbitals, and bond orders are Wiberg–Mayer indices in similar orbitals.", "spin_orbit_coupling": "Its shift is that of self-consistent two-component PBE0, in a triple-zeta basis with spin–orbit core potentials on heavy atoms. A light degenerate radical has its first-order lowering instead, and a free F, Cl or Br atom has its hydride's shift plus that lowering (an atom's from the DFT code's built-in PBE atom)."}, "check_against_measurements": "This reaction counts as unchecked, as the check had too few cases like it. On 25 measured binding enthalpies of neutral ligands (mostly CO on transition metals, and amines and ethers on group 13), ωB97M-V is off by a mean of 13 kJ/mol (12%), and misses the marks that were set beforehand.", "check_of_the_search": "Of 139 random reactions that were searched again, with 2.5 times the effort and other random starts, 0 of 263 species and 2 of 32 saddles came out over 4 kJ/mol lower. The largest fall in a barrier was 41 kJ/mol (13%). The reaction enthalpies moved by a mean of 0.1 kJ/mol (0.04%). That leaves out 1 whose repeat hadn't ended.", "products_less_reactants": {"enthalpy_at_298_K_kJ_per_mol": {"ωB97M-V": 137.3, "PBE0-D3(BJ)": 131.6, "r²SCAN-D4": 132.6, "ωB97M(2)": 140.0, "CCSD(T)": 142.5}, "agreement": "The 5 values agree on its sign. They span 11 kJ/mol, or 8% of ωB97M-V's.", "its_parts_kJ_per_mol": {"ωB97M-V electronic energy": 144.6, "spin–orbit shift": 0.0, "PBE0-D3(BJ) zero-point energy": -5.6, "heating to 298 K": -1.6}, "PBE0-D3(BJ)_entropy_at_298_K_J_per_mol_K": 139, "ωB97M-V_Gibbs_energy_at_1_bar_kJ_per_mol": {"298 K": 96, "500 K": 65, "700 K": 35}, "D3(BJ)_dispersion's_part_of_PBE0's_value_kJ_per_mol": 14.8}, "the_broken_bond_in_PBE0-D3(BJ)": {"ligand": "OMe2", "distances_Å": {"Y–O": 2.291}, "bond_order": 0.37, "relaxed_force_constant_N_per_m": 105, "ligand's_intrinsic_charge_e": 0.2, "ligand's_Bader_charge_e": 0.06, "electronic_energy_to_part_the_unrelaxed_fragments_kJ_per_mol": 147, "their_relaxation_afterwards_kJ_per_mol": {"the rest": -4, "the ligand": -4}}, "ceilings_on_the_rate": {"method": "A rough ceiling, as no path was searched: the equilibrium constant, times the rate at which the two products would rejoin if every collision of hard spheres 5 Å across did so, and at most kT/h. A barrier to rejoining, a change of spin or the need to line up makes the real rate lower, perhaps by powers of ten. It's the forward rate alone, in the high-pressure limit, so a small molecule at a reactor's pressure can be far slower, and a surface far faster. The rates aren't checked against measurements, and an error of 10 kJ/mol changes one 8-fold at 300 °C. The methods share their entropies, whose error can be tenfold too, and isn't in the spread.", "200 °C": {"log10_of_the_rate_per_s": {"ωB97M-V": 2.1, "PBE0-D3(BJ)": 2.8, "r²SCAN-D4": 2.7, "ωB97M(2)": 1.8, "CCSD(T)": 1.6}, "spread_across_methods_in_powers_of_ten": 1.2, "in_ωB97M-V": {"set_by": "the products' parting", "ΔH_kJ_per_mol": 134, "log10_of_the_prefactor_of_exp(−ΔH/RT)_per_s": 17.0}}, "300 °C": {"log10_of_the_rate_per_s": {"ωB97M-V": 4.8, "PBE0-D3(BJ)": 5.3, "r²SCAN-D4": 5.2, "ωB97M(2)": 4.6, "CCSD(T)": 4.3}, "spread_across_methods_in_powers_of_ten": 1.0, "in_ωB97M-V": {"set_by": "the products' parting", "ΔH_kJ_per_mol": 133, "log10_of_the_prefactor_of_exp(−ΔH/RT)_per_s": 16.9}}, "400 °C": {"log10_of_the_rate_per_s": {"ωB97M-V": 6.7, "PBE0-D3(BJ)": 7.1, "r²SCAN-D4": 7.0, "ωB97M(2)": 6.5, "CCSD(T)": 6.3}, "spread_across_methods_in_powers_of_ten": 0.8, "in_ωB97M-V": {"set_by": "the products' parting", "ΔH_kJ_per_mol": 131, "log10_of_the_prefactor_of_exp(−ΔH/RT)_per_s": 16.8}}}, "species": [{"species": "YCl3(OMe2)", "name": "trichloro(dimethyl ether)yttrium", "formula": "C2H6Cl3OY", "spin": "singlet", "starts_relaxed": {"by the learned potential": 32, "by DFT, until clearly higher": 2}, "in_PBE0-D3(BJ)": {"bonds_to_the_centre": [{"ligand": "Cl", "count": 3, "distances_Å": {"Y–Cl": 2.461}, "bond_order": 0.88, "relaxed_force_constant_N_per_m": 171, "ligand's_intrinsic_charge_e": -0.47}, {"ligand": "OMe2", "count": 1, "distances_Å": {"Y–O": 2.291}, "bond_order": 0.37, "relaxed_force_constant_N_per_m": 105, "ligand's_intrinsic_charge_e": 0.2}], "angles_degrees": {"Cl–Y–Cl": [117, 121], "Cl–Y–O": [94, 99]}, "centre's_charge_e": {"intrinsic": 1.22, "Bader": 2.16}, "dipole_moment_D": 6.02, "highest_filled_level_eV": -8.54, "orbital_gap_eV": 7.63, "zero_point_energy_kJ_per_mol": 223.0, "entropy_at_298_K_J_per_mol_K": 466, "strongest_harmonic_infrared_bands_[cm⁻¹,km/mol]": [[363, 243], [929, 93], [1104, 87], [1182, 28], [3048, 45]], "atoms_Å": "Y 0.000 0.000 0.000; Cl -0.918 0.546 -2.217; Cl -0.984 1.171 1.924; Cl 1.068 -2.175 0.435; C 1.790 2.655 -0.530; O 1.879 1.309 -0.061; C 2.932 1.113 0.885; H 0.990 2.691 -1.268; H 2.734 2.937 -0.999; H 1.564 3.324 0.303; H 3.884 1.380 0.423; H 2.936 0.058 1.152; H 2.753 1.727 1.770"}}, {"species": "YCl3", "name": "yttrium trichloride", "formula": "Cl3Y", "spin": "singlet", "starts_relaxed": {"by the learned potential": 16, "by DFT, until clearly higher": 3}, "in_PBE0-D3(BJ)": {"bonds_to_the_centre": [{"ligand": "Cl", "count": 3, "distances_Å": {"Y–Cl": 2.431}, "bond_order": 0.94, "relaxed_force_constant_N_per_m": 194, "ligand's_intrinsic_charge_e": -0.43}], "angles_degrees": {"Cl–Y–Cl": [120]}, "centre's_charge_e": {"intrinsic": 1.31, "Bader": 2.16}, "dipole_moment_D": 0.02, "highest_filled_level_eV": -9.13, "orbital_gap_eV": 6.29, "zero_point_energy_kJ_per_mol": 7.8, "entropy_at_298_K_J_per_mol_K": 340, "strongest_harmonic_infrared_bands_[cm⁻¹,km/mol]": [[384, 279]], "atoms_Å": "Y 0.000 0.000 0.000; Cl -0.500 -0.157 -2.374; Cl 1.723 1.524 0.785; Cl -1.231 -1.362 1.593"}}, {"species": "Me2O", "name": "dimethyl ether", "formula": "C2H6O", "smiles": "COC", "spin": "singlet"}], "run_times": ["search over shapes, conformers and spins, with the learned potential OrbMol-v2, 3 runs (4 to 13 atoms): 13 to 89 s each on 4 vCPUs (AMD EPYC).", "PBE0-D3(BJ) relaxations and vibrations, in the DFT code (13 atoms): 281 s on 8 vCPUs (AMD EPYC).", "single points in four functionals, with PBE0's charges and bond orders, in the DFT code (13 atoms): 110 s on 8 vCPUs (AMD EPYC).", "PBE0-D3(BJ) relaxations and vibrations, in the DFT code, 2 runs (4 to 9 atoms): 11 to 115 s each on 4 vCPUs (AMD EPYC).", "single points in four functionals, with PBE0's charges and bond orders, in the DFT code, 2 runs (4 to 9 atoms): 22 to 26 s each on 4 vCPUs (AMD EPYC).", "PBE0 single points without and with spin–orbit coupling, in the DFT code, 3 runs (4 to 13 atoms): 4 to 36 s each on 4 vCPUs (AMD EPYC, Intel Xeon).", "CCSD(T) in a triple-zeta basis, and MP2 in a quadruple-zeta one, in the DFT code (13 atoms): 318 s on 16 vCPUs (Intel Xeon).", "CCSD(T) in a triple-zeta basis, and MP2 in a quadruple-zeta one, in the DFT code, 2 runs (4 to 9 atoms): 9 to 13 s each on 8 vCPUs (AMD EPYC).", "PBE0-D3(BJ) single points of the two unrelaxed fragments, in the DFT code (4 atoms): 10 s on 4 vCPUs (AMD EPYC)."]}